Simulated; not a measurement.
{"formula": "FeAl2O4", "space_group": "Fd-3m", "property": "the elastic constants, and the bulk, shear and Young's moduli, in a hybrid", "method": {"name": "small strains in a hybrid, starting from the crystal as relaxed in PBE0", "program": "dft", "run_in": "PBE0", "as_run": ["The DFT code strained the relaxed crystal in PBE0. Its stresses aren't corrected for its coarse k-mesh, since we make no such correction for a magnetic insulator."], "in_general": "The crystal is strained slightly along each independent direction, in the hybrid that relaxed it and its own magnetic order. Each cell's atoms are relaxed on a coarse k-mesh, and r²SCAN's change of stress on a fine one corrects for that, except in a magnetic or correlated insulator, or where a strain nearly closes r²SCAN's gap. The moduli are Hill's means at 0 K. The DFT code relaxes the crystal and each strained cell's atoms, and gives the stresses. Our own scripts combine them and fit the constants."}, "notes": ["The DFT code strained the relaxed crystal in PBE0. Its stresses aren't corrected for its coarse k-mesh, since we make no such correction for a magnetic insulator."], "structure": {"origin_choice": 2, "cell": {"a": 8.138}, "sites": [["Fe", "8a", 0.125, 0.125, 0.125], ["Al", "16d", 0.5, 0.5, 0.5], ["O", "32e", 0.2653, 0.2653, 0.2653]], "relaxed_in": "PBE0", "starting_structure": "a calculated one from the Materials Project"}, "values": {"bulk_modulus_in_GPa": 207, "shear_modulus_in_GPa": 87, "Young's_modulus_in_GPa": 228}, "notes_on_the_results": {"notes": ["Elastic constants in GPa (atoms relaxed under strains of about 1%, averaged over magnetic domains): C₁₁ = 274, C₁₂ = 174, C₄₄ = 125.", "A polycrystal, by Hill's mean: bulk modulus 207 GPa, shear modulus 86.6 GPa, Young's modulus 228 GPa, Poisson's ratio 0.32."]}, "run_times": {"this_calculation": ["PBE0 relaxation in a fixed cell for the elastic constants, 5 runs (14 atoms, 75 k-points, spin-polarised): from 85 s (1 step) to 17 min (6 steps) on 16 vCPUs (Intel Xeon), summing to 54 min."]}}